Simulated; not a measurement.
{"formula": "Co5O8", "space_group": "C2", "property": "refractive index and optical absorption", "method": {"name": "r²SCAN+U by independent particles, moved to HSE06's gap, without excitons, local fields, phonons or spin–orbit coupling", "program": "dft", "known_error": "We have no test on magnets, and in our tests on 54 other crystals with direct gaps over 1.2 eV, it missed the refractive index measured below the gap by 3% on average."}, "notes": ["In a magnet one shift for all transitions is crude, and those within an ion's own shell, which colour many such crystals, are missing.", "The onsets share the error of HSE06's gap. In our tests on 44 magnetic insulators of 3d metals, HSE06 missed the measured gap, mostly an edge of absorption, by 0.7 eV on average, and was usually too wide.", "The remaining notes are on the crystal's structure and ground state.", "In our tests on oxides, the gap in r²SCAN with a U missed measured ones by 0.5 eV on average, and was about as often too wide as too narrow.", "r²SCAN+U can choose the wrong magnetic order, or give one to a crystal that really has none.", "With a U, an order of the d orbitals can distort a crystal far more than it really does."], "caution": "Some of these results are doubtful; see the notes after them.", "values": {"refractive_index_at_long_wavelengths": 2.74, "electronic_permittivity": 7.5, "refractive_index_at_589_nm": 3.47, "refractive_index_at_589_nm_by_polarisation": {"at 24° from c": 3.18, "at 20° from a": 3.41, "along b": 3.79}, "birefringence_at_long_wavelengths": 0.166, "birefringence_at_589_nm": 0.61, "abbe_number": null, "onset_of_direct_absorption_at_1_per_μm_eV": 2.11, "onset_above_band_gap_eV": 0.12, "onset_of_direct_absorption_at_10_per_μm_eV": 2.28, "direct_absorption_at_589_nm_per_μm": 0.95, "efficiency_of_an_ideal_solar_cell_0.5_μm_thick_by_direct_absorption_percent": 19.1}, "structure": {"cell": {"a": 7.953, "b": 7.945, "c": 5.691, "beta": 134.31}, "sites": [["Co", "2a", 0, 0, 0], ["Co", "4c", 0.0007, 0.3803, 0.2468], ["Co", "4c", 0.2453, 0.625, 0.2454], ["O", "4c", 0.0001, 0.6181, 0.2165], ["O", "4c", 0.0007, 0.1388, 0.2792], ["O", "4c", 0.2214, 0.3629, 0.7165], ["O", "4c", 0.2207, 0.3958, 0.2125]], "relaxed_in": "r²SCAN+U (U = 2.3 eV on Co)", "starting_structure": "a calculated one from the Materials Project"}, "ground_state": {"method": "r²SCAN+U", "program": "dft", "energy_above_hull_meV_per_atom": 98, "magnetic_order": "antiferromagnetic"}, "notes_on_the_results": {"notes": ["Every transition is moved up by 0.71 eV, which makes the least direct gap 2.08 eV, as in HSE06. The band gap in HSE06 is 1.98 eV, and without phonons nothing is absorbed between the two.", "The transition across r²SCAN+U's least direct gap is weak: its Kane energy 2|p|²/m is 0.19 eV, as a mean over polarisations. That is summed over the 2 transitions within about 0.03 eV of the lowest. The first transition at that point whose mean Kane energy is 1 eV or more lies 2.55 eV higher.", "Some polarisation reaches 1 per μm at 2.09 eV, and at 2.17 eV all of them do, a spread of 0.08 eV. The first polarisation lies along b and the last at 19° from a, 90° apart.", "Up to 9 eV, the mean ε₂, smoothed by 0.1 eV, has peaks of 7.7 at 2.7 eV and 8.4 at 4.7 eV.", "Light of 589 nm lies above the direct gap, so the index there is the real part of a complex one, which we haven't tested and which can change fast with the wavelength. The mean index rises by 0.4511 from 656 to 486 nm, for an Abbe number of 5.5, which doesn't count, since the crystal absorbs at or near those wavelengths.", "Sunlight (AM1.5G) offers 15.0 mA/cm² above the band gap of 1.98 eV, of which a film 500 nm thick on a mirror, with no reflection at its front, absorbs 12.4 by direct transitions. With only the radiative loss of a perfect absorber with that gap, a film's efficiency would be 19.1%.", "The remaining notes are on the crystal's structure and ground state.", "The crystal's relaxation began in space group F-43m with 13 atoms in the primitive cell, and didn't keep that symmetry."]}, "run_times": {"this_property": ["HSE06 single point with band energies (26 atoms, 30 k-points, bands at 6 k-points, spin-polarised): 84 s on 16 vCPUs (AMD EPYC).", "r²SCAN+U single point with independent-particle optics (26 atoms, 150 k-points, 75-point k-mesh for the optics, 246 bands, k·p interpolation between the k-points, spin-polarised): 87 s on 16 vCPUs (AMD EPYC).", "r²SCAN+U single point with independent-particle optics (26 atoms, 150 k-points, 1 k-point for the optics, 82 empty bands, spin-polarised): 3.4 min on 16 vCPUs (AMD EPYC).", "Together these used 1.7 vCPU-hours."]}}